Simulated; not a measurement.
{"formula": "Ca2IrBiN", "space_group": "P4/mmm", "property": "electric field gradients and quadrupole couplings", "method": {"name": "r²SCAN", "program": "dft", "known_error": "These runs use's own PAW data, which differ from the ground state's."}, "notes": ["Spin–orbit coupling is left out, which can move the gradients at and beside Ir and Bi. In our tests it moved some heavy elements' by next to nothing, and Bi's in Bi₂Se₃ by over half."], "caution": "Some of these results are doubtful; see the notes after them.", "structure": {"cell": {"a": 5.427, "c": 3.713}, "sites": [["Ca", "2e", 0, 0.5, 0.5], ["Ir", "1a", 0, 0, 0], ["Bi", "1c", 0.5, 0.5, 0], ["N", "1b", 0, 0, 0.5]], "relaxed_in": "r²SCAN", "starting_structure": "a calculated one from the Alexandria database"}, "values": {"sites": {"Ca": {"Vzz_1e21_V_per_m2": -1.16, "asymmetry": 0.32, "isotope": "43Ca", "quadrupole_coupling_size_MHz": 1.15, "highest_NQR_line_MHz": 0.244}, "Ir": {"Vzz_1e21_V_per_m2": -57.1, "asymmetry": 0.0, "isotope": "191Ir", "quadrupole_coupling_size_MHz": 1127, "highest_NQR_line_MHz": 564}, "Bi": {"Vzz_1e21_V_per_m2": 45.0, "asymmetry": 0.0, "Vzz_axis": "along c", "isotope": "209Bi", "quadrupole_coupling_size_MHz": 459, "highest_NQR_line_MHz": 76.5}, "N": {"Vzz_1e21_V_per_m2": -5.59, "asymmetry": 0.0, "isotope": "14N", "quadrupole_coupling_size_MHz": 2.77, "highest_NQR_line_MHz": 2.07}}}, "ground_state": {"method": "r²SCAN", "program": "dft", "energy_above_hull_meV_per_atom": 97, "magnetic_order": "none"}, "notes_on_the_results": {"notes": ["The gradients are for atoms at rest. Vzz is the tensor's principal value of largest size. A coupling is the size of eQVzz/h, for the isotope's tabulated quadrupole moment Q (Stone, IAEA, INDC(NDS)-0833, 2021, and for Bi arXiv:2503.19488).", "By Löwdin's projections in the DFT code, Bi's p orbital along the axis of Vzz holds 1.12 electrons, and the two across it 1.37 each on average. These counts move charge from anions to cations, so they compare only between sites with like neighbours, and to about 0.03 electron. In our tests such counts followed large changes of a gradient, but not always those of about 10%.", "The gradient at Ir is less sure than the known error says.", "At Ca, Ir and N, a coarser mesh of k-points may change the gradient by up to a quarter, or by 0.04 × 10²¹ V/m² where it is small."]}, "run_times": {"this_property": ["r²SCAN single point with electric field gradients (5 atoms, 3,564 k-points): 46 s on 4 vCPUs (Intel Xeon).", "r²SCAN single point with electric field gradients on a coarser k-mesh as a check (5 atoms, 1,764 k-points): 30 s on 4 vCPUs (Intel Xeon).", "r²SCAN single point (5 atoms, 800 k-points): 14 s on 4 vCPUs (AMD EPYC).", "Together these used 6.0 vCPU-minutes."]}}